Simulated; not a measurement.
{"formula": "Pd6Bi", "space_group": "R-3m", "property": "orbital make-up of the electronic states", "method": {"name": "r²SCAN, with Löwdin's projections of the states", "program": "our DFT code", "known_error": "In our tests on 61 crystals, our DFT code and VASP agreed within 0.05 eV on a centre and 1 point on a share nine times in ten, but another choice of orbitals often changes a share by 10 to 60% of itself, and typically moves a centre by 0.1 eV, or by 0.3 for an early metal's d and 0.7 for a metal's p."}, "notes": ["Our DFT code projects the states on free atoms' orbitals, made orthogonal by Löwdin's method, and our own script averages over energy, so counts and shares are approximate.", "A shell's centre is the mean energy of the middle 80% of its filled states, over all its element's atoms, and its marks are the means around their 10% and 90% points. Its count includes its share of the bonds, so a formally empty shell has one too.", "Energies are from the Fermi level, and states are counted down to −12 eV, or −17 for Bi 6s and Bi 6p. A shell may have gaps between its marks, so its centre is a mean and needn't be a level. Weight in a distant band can pull a mark far out, and the centre too.", "Densities of states are of both spins, and are converged to about 5%, except beside narrow peaks and in dips. Those at the Fermi level are averaged over about 0.1 eV, so beside a steep edge they take in its tail.", "The rest of the states lies in shells that aren't named, such as most elements' outer s, or in no orbital, as between the atoms. Most metals' empty p shells aren't projected on, so their neighbours' counts and shares take in part of that weight.", "These states are calculated without spin–orbit coupling, which would split Bi 6p."], "structure": {"cell": {"a": 4.513, "c": 19.33}, "sites": [["Pd", "6c", 0, 0, 0.1424], ["Pd", "6c", 0, 0, 0.2854], ["Pd", "6c", 0, 0, 0.4325], ["Bi", "3a", 0, 0, 0]], "relaxed_in": "r²SCAN", "starting_structure": "a calculated one from the Alexandria database"}, "values": {"filled_shells": {"Pd 4d": {"electrons_per_atom": 9.3, "centre_eV": -2.46, "lower_mark_eV": -4.3, "upper_mark_eV": -0.8}, "Bi 6s": {"electrons_per_atom": 1.7, "centre_eV": -11.6, "lower_mark_eV": -12.4, "upper_mark_eV": -4.1}, "Bi 6p": {"electrons_per_atom": 3.0, "centre_eV": -4.47, "lower_mark_eV": -6.0, "upper_mark_eV": -1.2}}, "states_at_the_fermi_level_per_eV_per_atom": 0.5, "mean_states_per_eV_per_atom_in_ranges_from_the_fermi_level": {"−1.5 to 0 eV": 1.93, "−0.3 to 0 eV": 0.54, "0 to 0.3 eV": 0.48, "0 to 1.5 eV": 0.38}, "shares_at_the_fermi_level_percent": {"Pd 4d": 75, "Bi 6p": 9, "Bi 6s": 2, "the rest": 14}, "states_at_the_fermi_level_per_eV_per_atom_of_its_element": {"Pd 4d": 0.44, "Bi 6s": 0.056, "Bi 6p": 0.3}}, "ground_state": {"method": "r²SCAN", "program": "our DFT code", "energy_above_hull_meV_per_atom": 41, "magnetic_order": "none"}, "notes_on_the_results": {"notes": ["Within 1.5 eV of the Fermi level the density of states, per eV and atom and averaged over about 0.1 eV, is highest (3.66) at −1.10 eV. It stays above half of that from −1.48 to −0.83 eV. Within 1.5 eV of the Fermi level it is lowest (0.29) at +1.05 eV."]}, "run_times": {"this_property": ["Our DFT code, r²SCAN single point with density of states (7 atoms, 9×9×9 k-mesh, 17×17×17 k-mesh for the density of states): 21 s on 16 vCPUs (AMD EPYC)."]}}